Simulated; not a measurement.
{"formula": "ScTi2Ir2", "space_group": "Cmcm", "property": "plasma frequency and Fermi velocity", "method": {"name": "r²SCAN", "program": "The DFT code and BoltzTraP2 26.3.1", "known_error": "In our tests on 28 metals, its plasma frequencies missed the measured ones by 13% in the median and were mostly too high, most of all in the magnets Fe and FeSn, at 1.7 and 2.6 times the measured."}, "notes": ["BoltzTraP2 interpolated the bands from 1480 irreducible k-points. The sums over the Fermi surface are at 300 K, without spin–orbit coupling. The plasma frequency is Drude's, unscreened. All electrons are taken to have one mean free path λ, which isn't calculated. Correlations that make electrons heavier are left out.", "These are the figures of the magnetic order that is given, and can change much with that order.", "The remaining notes are on the crystal's structure and ground state.", "r²SCAN can give a metal moments that are too large, or that the real one lacks, and can choose the wrong order."], "caution": "The crystal's structure or ground state is in some doubt; see the notes after the results.", "values": {"plasma_frequency_eV": 3.65, "rms_fermi_velocity_1e5_m_per_s": 3.81, "resistivity_times_mean_free_path_1e-16_ohm_m2": 15.2, "lowest_plasma_frequency_eV": 2.05, "highest_plasma_frequency_eV": 5.14, "resistivity_times_mean_free_path_along_best_axis_1e-16_ohm_m2": 8.12, "resistivity_times_mean_free_path_along_worst_axis_1e-16_ohm_m2": 39.5, "spin_polarisation_of_current_percent": -10}, "structure": {"cell": {"a": 3.223, "b": 22.485, "c": 4.418}, "sites": [["Sc", "4c", 0, 0.1461, 0.25], ["Ti", "4c", 0, 0.7581, 0.25], ["Ti", "4c", 0, 0.9518, 0.25], ["Ir", "4c", 0, 0.3557, 0.25], ["Ir", "4c", 0, 0.5445, 0.25]], "relaxed_in": "r²SCAN", "starting_structure": "a calculated one from the Alexandria database"}, "ground_state": {"method": "r²SCAN", "program": "dft", "energy_above_hull_meV_per_atom": 95, "magnetic_order": "ferromagnetic", "kind_of_order_is_decided_in_this_method": false}, "notes_on_the_results": {"notes": ["The plasma frequency is 5.14 eV along a, 3.06 along c and 2.05 along b, with a root mean square of 3.65.", "The resistivity times λ is 8.12 × 10⁻¹⁶ Ω m² along a, 20.2 along c and 39.5 along b, with a harmonic mean of 15.2.", "The mean plasma frequency is 2.45 eV for the majority spin and 2.70 eV for the minority spin, which add in squares. In these sums the two spins have 0.28 and 0.28 states per eV and atom, with root-mean-square velocities of 3.63 and 3.98 × 10⁵ m/s. With one relaxation time, the current's spin polarisation is 10%, in favour of the minority spin.", "The remaining notes are on the crystal's structure and ground state.", "The magnetic order is undecided, since the lowest states are too close to rank with confidence."]}, "run_times": {"this_property": ["r²SCAN single point with band energies, 10 runs (10 atoms, 800 k-points, spin-polarised): from 22 s (bands at 239 k-points) to 52 s (bands at 494 k-points) on 16 vCPUs, summing to 6.6 min.", "BoltzTraP2, band interpolation and Boltzmann transport, 4 runs (10 atoms, 18 bands): from 5 s (112 irreducible k-points) to 17 s (1,480 irreducible k-points) on 4 vCPUs (AMD EPYC), summing to 36 s.", "Together these used 1.8 vCPU-hours."]}}